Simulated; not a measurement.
{"formula": "HfTe3O8", "space_group": "Ia-3", "property": "infrared spectrum", "method": {"name": "r²SCAN, from the harmonic vibrations at Γ and the Born charges", "program": "dft", "known_error": "In our tests of r²SCAN on 200 measured infrared and Raman lines of 41 crystals, half of the frequencies were within 1.6% and nine in ten within 7%, soft ones worst, but no intensity was compared with a measurement."}, "notes": ["By symmetry, the optical modes are 5Ag + 5Eg + 17Tg, seen in Raman spectra alone; 19Tu, seen in infrared spectra alone; and 6Au + 6Eu, seen in neither.", "Only a few kinds of bond are examined in naming a mode's motion, so it may also stretch others.", "The lines are at their harmonic, transverse frequencies, and a negative one is imaginary. Stability away from Γ wasn't calculated. Intensities are areas, averaged over directions and for a mole of the formula as it's written. A relative one has the largest as 100, and is null where symmetry forbids the line. Only the main shares of the kinetic energy are given.", "The values leave out spin–orbit coupling.", "The remaining notes are on the crystal's structure and ground state.", "The gap in r²SCAN is typically 20 to 30% too narrow, by our tests.", "With spin–orbit coupling a gap in r²SCAN is usually too narrow, so it needn't be nearer the real one than the gap without."], "caution": "The crystal's structure or ground state is in some doubt; see the notes after the results.", "structure": {"cell": {"a": 11.356}, "sites": [["Hf", "8a", 0, 0, 0], ["Te", "24d", 0.203, 0, 0.25], ["O", "16c", 0.1671, 0.1671, 0.1671], ["O", "48e", 0.0635, 0.139, 0.5989]], "relaxed_in": "r²SCAN", "starting_structure": "a measured one from the Crystallography Open Database"}, "values": {"infrared_active_lines": 19, "strongest_line_cm-1": null, "as_calculated_for_the_unstable_structure": {"strongest_line_cm-1": 671, "its_intensity_km_per_mol": 2800, "total_intensity_km_per_mol": 12528, "highest_polar_longitudinal_frequency_cm-1": 817, "lines": [{"frequency_cm-1": -62, "symmetry": "Tu", "relative_intensity": 61, "raman_active": false, "kinetic_energy": "Te 86%"}, {"frequency_cm-1": -60, "symmetry": "Tg", "relative_intensity": null, "raman_active": true, "kinetic_energy": "Te 98%"}, {"frequency_cm-1": 68, "symmetry": "Tu", "relative_intensity": 0, "raman_active": false, "kinetic_energy": "Hf 42%, Te 41%, O 18%"}, {"frequency_cm-1": 73, "symmetry": "Tg", "relative_intensity": null, "raman_active": true, "kinetic_energy": "O 85%, Te 15%"}, {"frequency_cm-1": 77, "symmetry": "Tu", "relative_intensity": 0, "raman_active": false, "kinetic_energy": "Hf 39%, O 35%, Te 26%"}, {"frequency_cm-1": 80, "symmetry": "Au", "relative_intensity": null, "raman_active": false, "kinetic_energy": "Te 56%, Hf 25%, O 18%"}, {"frequency_cm-1": 90, "symmetry": "Eu", "relative_intensity": null, "raman_active": false, "kinetic_energy": "Hf 48%, Te 39%"}, {"frequency_cm-1": 107, "symmetry": "Tg", "relative_intensity": null, "raman_active": true, "kinetic_energy": "Te 71%, O 29%"}, {"frequency_cm-1": 115, "symmetry": "Tu", "relative_intensity": 16, "raman_active": false, "kinetic_energy": "O 66%, Te 22%"}, {"frequency_cm-1": 116, "symmetry": "Ag", "relative_intensity": null, "raman_active": true, "kinetic_energy": "Te 62%, O 38%"}, {"frequency_cm-1": 117, "symmetry": "Tg", "relative_intensity": null, "raman_active": true, "kinetic_energy": "Te 68%, O 32%"}, {"frequency_cm-1": 124, "symmetry": "Tu", "relative_intensity": 0, "raman_active": false, "kinetic_energy": "Te 41%, O 31%, Hf 29%"}, {"frequency_cm-1": 141, "symmetry": "Tu", "relative_intensity": 21, "raman_active": false, "kinetic_energy": "Te 41%, O 40%, Hf 19%"}, {"frequency_cm-1": 151, "symmetry": "Tg", "relative_intensity": null, "raman_active": true, "kinetic_energy": "Te 70%, O 30%"}, {"frequency_cm-1": 151, "symmetry": "Eg", "relative_intensity": null, "raman_active": true, "kinetic_energy": "Te 79%, O 21%"}, {"frequency_cm-1": 161, "symmetry": "Au", "relative_intensity": null, "raman_active": false, "kinetic_energy": "Hf 49%, O 45%"}, {"frequency_cm-1": 170, "symmetry": "Eu", "relative_intensity": null, "raman_active": false, "kinetic_energy": "Te 38%, Hf 37%, O 24%"}, {"frequency_cm-1": 174, "symmetry": "Tu", "relative_intensity": 4, "raman_active": false, "kinetic_energy": "O 45%, Te 35%, Hf 20%"}, {"frequency_cm-1": 188, "symmetry": "Tu", "relative_intensity": 12, "raman_active": false, "kinetic_energy": "O 48%, Hf 43%"}, {"frequency_cm-1": 195, "symmetry": "Tg", "relative_intensity": null, "raman_active": true, "kinetic_energy": "O 88%"}, {"frequency_cm-1": 211, "symmetry": "Tg", "relative_intensity": null, "raman_active": true, "kinetic_energy": "Te 86%"}, {"frequency_cm-1": 214, "symmetry": "Au", "relative_intensity": null, "raman_active": false, "kinetic_energy": "O 94%"}, {"frequency_cm-1": 221, "symmetry": "Tu", "relative_intensity": 3, "raman_active": false, "kinetic_energy": "Te 53%, O 30%, Hf 17%"}, {"frequency_cm-1": 230, "symmetry": "Ag", "relative_intensity": null, "raman_active": true, "kinetic_energy": "O 88%"}, {"frequency_cm-1": 257, "symmetry": "Tu", "relative_intensity": 2, "raman_active": false, "kinetic_energy": "O 91%"}, {"frequency_cm-1": 261, "symmetry": "Tu", "relative_intensity": 77, "raman_active": false, "kinetic_energy": "O 58%, Hf 25%, Te 17%"}, {"frequency_cm-1": 268, "symmetry": "Tg", "relative_intensity": null, "raman_active": true, "kinetic_energy": "O 90%"}, {"frequency_cm-1": 282, "symmetry": "Tg", "relative_intensity": null, "raman_active": true, "kinetic_energy": "O 89%"}, {"frequency_cm-1": 296, "symmetry": "Eg", "relative_intensity": null, "raman_active": true, "kinetic_energy": "O 90%"}, {"frequency_cm-1": 302, "symmetry": "Ag", "relative_intensity": null, "raman_active": true, "kinetic_energy": "O 78%, Te 22%"}, {"frequency_cm-1": 305, "symmetry": "Eu", "relative_intensity": null, "raman_active": false, "kinetic_energy": "O 84%"}, {"frequency_cm-1": 311, "symmetry": "Au", "relative_intensity": null, "raman_active": false, "kinetic_energy": "O 49%, Te 32%, Hf 19%"}, {"frequency_cm-1": 315, "symmetry": "Tu", "relative_intensity": 65, "raman_active": false, "kinetic_energy": "O 71%, Te 17%"}, {"frequency_cm-1": 338, "symmetry": "Eu", "relative_intensity": null, "raman_active": false, "kinetic_energy": "O 90%"}, {"frequency_cm-1": 340, "symmetry": "Tg", "relative_intensity": null, "raman_active": true, "kinetic_energy": "O 83%, Te 17%"}, {"frequency_cm-1": 360, "symmetry": "Eg", "relative_intensity": null, "raman_active": true, "kinetic_energy": "O 98%"}, {"frequency_cm-1": 366, "symmetry": "Tu", "relative_intensity": 9, "raman_active": false, "kinetic_energy": "O 93%"}, {"frequency_cm-1": 389, "symmetry": "Tg", "relative_intensity": null, "raman_active": true, "kinetic_energy": "O 96%"}, {"frequency_cm-1": 398, "symmetry": "Tu", "relative_intensity": 3, "raman_active": false, "kinetic_energy": "O 80%"}, {"frequency_cm-1": 413, "symmetry": "Tg", "relative_intensity": null, "raman_active": true, "kinetic_energy": "O 89%", "motion": "stretches Te–O"}, {"frequency_cm-1": 438, "symmetry": "Au", "relative_intensity": null, "raman_active": false, "kinetic_energy": "O 99%"}, {"frequency_cm-1": 464, "symmetry": "Tu", "relative_intensity": 10, "raman_active": false, "kinetic_energy": "O 95%"}, {"frequency_cm-1": 468, "symmetry": "Ag", "relative_intensity": null, "raman_active": true, "kinetic_energy": "O 100%"}, {"frequency_cm-1": 478, "symmetry": "Tg", "relative_intensity": null, "raman_active": true, "kinetic_energy": "O 97%"}, {"frequency_cm-1": 517, "symmetry": "Tu", "relative_intensity": 0, "raman_active": false, "kinetic_energy": "O 96%", "motion": "stretches Te–O"}, {"frequency_cm-1": 521, "symmetry": "Tg", "relative_intensity": null, "raman_active": true, "kinetic_energy": "O 94%", "motion": "stretches Te–O"}, {"frequency_cm-1": 526, "symmetry": "Eg", "relative_intensity": null, "raman_active": true, "kinetic_energy": "O 96%", "motion": "stretches Te–O"}, {"frequency_cm-1": 542, "symmetry": "Eu", "relative_intensity": null, "raman_active": false, "kinetic_energy": "O 95%", "motion": "stretches Te–O"}, {"frequency_cm-1": 671, "symmetry": "Tu", "relative_intensity": 100, "raman_active": false, "kinetic_energy": "O 91%", "motion": "stretches Te–O"}, {"frequency_cm-1": 711, "symmetry": "Tu", "relative_intensity": 32, "raman_active": false, "kinetic_energy": "O 92%", "motion": "stretches Te–O"}, {"frequency_cm-1": 721, "symmetry": "Tg", "relative_intensity": null, "raman_active": true, "kinetic_energy": "O 93%", "motion": "stretches Te–O"}, {"frequency_cm-1": 768, "symmetry": "Tg", "relative_intensity": null, "raman_active": true, "kinetic_energy": "O 95%", "motion": "stretches Te–O"}, {"frequency_cm-1": 779, "symmetry": "Tu", "relative_intensity": 32, "raman_active": false, "kinetic_energy": "O 94%", "motion": "stretches Te–O"}, {"frequency_cm-1": 779, "symmetry": "Eu", "relative_intensity": null, "raman_active": false, "kinetic_energy": "O 94%", "motion": "stretches Te–O"}, {"frequency_cm-1": 783, "symmetry": "Au", "relative_intensity": null, "raman_active": false, "kinetic_energy": "O 95%", "motion": "stretches Te–O"}, {"frequency_cm-1": 789, "symmetry": "Eg", "relative_intensity": null, "raman_active": true, "kinetic_energy": "O 95%", "motion": "stretches Te–O"}, {"frequency_cm-1": 870, "symmetry": "Ag", "relative_intensity": null, "raman_active": true, "kinetic_energy": "O 97%", "motion": "stretches Te–O"}, {"frequency_cm-1": 881, "symmetry": "Tg", "relative_intensity": null, "raman_active": true, "kinetic_energy": "O 95%", "motion": "stretches Te–O"}]}}, "ground_state": {"method": "r²SCAN", "program": "dft", "energy_above_hull_meV_per_atom": 0, "magnetic_order": "none"}, "notes_on_the_results": {"notes": ["No line or strength counts as a value, since the structure is unstable.", "The Born charges, as means over directions and each element's atoms, are 5.97 for Hf, 4.22 for Te and −2.33 for O. A line's dipole needn't follow from the mean Born charges, since their principal values run from 2.70 to 6.47 for Te and from −3.95 to −0.95 for O.", "An imaginary frequency means that in r²SCAN the crystal would distort along that vibration. Moving the atoms along the vibration at 62i cm⁻¹ would lower the space group to Iba2 or R3, or further, depending on how its components are combined.", "The remaining notes are on the crystal's structure and ground state.", "The ground state's band edges weren't searched for again with spin–orbit coupling, so its gap with that may be too wide."]}, "run_times": {"this_property": ["r²SCAN DFPT Γ-point phonons, permittivity and Born charges with their ground state (48 atoms, 3×3×3 k-mesh, further k-points of its own for the field's response): 3.5 min on 16 vCPUs (AMD EPYC)."]}}